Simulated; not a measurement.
{"formula": "Ba2YMg2Bi4", "space_group": "C2/m", "property": "orbital make-up of the electronic states", "method": {"name": "r²SCAN+rVV10, with Löwdin's projections of the states", "program": "our DFT code", "known_error": "In our tests on 61 crystals, our DFT code and VASP agreed within 0.05 eV on a centre and 1 point on a share nine times in ten, but another choice of orbitals often changes a share by 10 to 60% of itself, and typically moves a centre by 0.1 eV, or by 0.3 for an early metal's d and 0.7 for a metal's p."}, "notes": ["Our DFT code projects the states on free atoms' orbitals, made orthogonal by Löwdin's method, and our own script averages over energy, so counts and shares are approximate.", "A shell's centre is the mean energy of the middle 80% of its filled states, over all its element's atoms, and its marks are the means around their 10% and 90% points. Its count includes its share of the bonds, so a formally empty shell has one too.", "Energies are from the Fermi level, and states are counted down to −17 eV. A shell may have gaps between its marks, so its centre is a mean and needn't be a level. Weight in a distant band can pull a mark far out, and the centre too.", "Densities of states are of both spins, and are converged to about 5%, except beside narrow peaks and in dips. Those at the Fermi level are averaged over about 0.1 eV, so beside a steep edge they take in its tail.", "The rest of the states lies in shells that aren't named, such as most elements' outer s, or in no orbital, as between the atoms. Most metals' empty p shells aren't projected on, so their neighbours' counts and shares take in part of that weight.", "The empty d shell of Ba is projected on for the shares, and not for the counts.", "The d shells of Ba and Y are wide enough to take in part of the neighbours' states, so their weight in the filled states and at the Fermi level can be too high.", "These states are calculated without spin–orbit coupling, which would split Ba 5p and Bi 6p."], "values": {"filled_shells": {"Ba 5p": {"electrons_per_atom": 6.0, "centre_eV": -13.93, "lower_mark_eV": -14.1, "upper_mark_eV": -13.6}, "Y 4d": {"electrons_per_atom": 1.9, "centre_eV": null, "lower_mark_eV": null, "upper_mark_eV": -0.8}, "Bi 6s": {"electrons_per_atom": 1.8, "centre_eV": -10.49, "lower_mark_eV": -10.9, "upper_mark_eV": -9.2}, "Bi 6p": {"electrons_per_atom": 4.5, "centre_eV": -1.96, "lower_mark_eV": -3.6, "upper_mark_eV": -0.7}}, "states_at_the_fermi_level_per_eV_per_atom": 0.12, "mean_states_per_eV_per_atom_in_ranges_from_the_fermi_level": {"−1.5 to 0 eV": 0.55, "−0.3 to 0 eV": 0.17, "0 to 0.3 eV": 0.13, "0 to 1.5 eV": 0.23}, "shares_at_the_fermi_level_percent": {"Bi 6p": 66, "Y 4d": 18, "Ba 5d": 10, "Bi 6s": 2, "the rest": 4}, "states_at_the_fermi_level_per_eV_per_atom_of_its_element": {"Ba 5d": 0.053, "Y 4d": 0.19, "Bi 6s": 0.006, "Bi 6p": 0.18}}, "structure": {"cell": {"a": 17.036, "b": 4.853, "c": 7.753, "beta": 109.43}, "sites": [["Ba", "4i", 0.1359, 0, 0.5861], ["Y", "2a", 0, 0, 0], ["Mg", "4i", 0.3295, 0, 0.0111], ["Bi", "4i", 0.2028, 0, 0.2026], ["Bi", "4i", 0.5009, 0, 0.731]], "relaxed_in": "r²SCAN+rVV10", "starting_structure": "a calculated one from the Alexandria database"}, "ground_state": {"method": "r²SCAN+rVV10", "program": "our DFT code", "energy_above_hull_meV_per_atom": 14, "magnetic_order": "none"}, "notes_on_the_results": {"notes": ["Part of Y 4d lies far down, among the s bands, which pull its lower mark down to −8.0 eV, and can pull its centre too, which comes out at −2.24 eV, so neither is given as a value.", "Within 1.5 eV of the Fermi level the density of states, per eV and atom and averaged over about 0.1 eV, is highest (0.95) at the lower end of that range. Within 1.5 eV of the Fermi level it is lowest (0.091) at +0.80 eV.", "The remaining notes are on the crystal's structure and ground state.", "Spin–orbit coupling takes the ground state's density of states at the Fermi level from 0.12 to 0.18 per eV per atom."]}, "run_times": {"this_property": ["Our DFT code, r²SCAN+rVV10 single point with density of states, 2 runs (9 atoms, 320 k-points, 1,764-point k-mesh for the density of states): 41 to 68 s each on 16 vCPUs (AMD EPYC).", "Of these, the runs added for the analysis of the shells (methods run: r²SCAN+rVV10) used 11 vCPU-minutes.", "Of these, the runs added for the analysis of the Fermi level (methods run: r²SCAN+rVV10) used 18 vCPU-minutes.", "A calculation may also rest on runs that weren't added for it."]}}